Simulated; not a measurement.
{"formula": "BaCu2GeS4", "space_group": "P3_121", "property": "relaxed structure and ground state", "method": {"name": "revPBE+D3", "program": "dft", "in_general": "The crystal is relaxed with density functional theory in a plane-wave PAW code, using revPBE+D3, with spin. That is revPBE, a GGA functional, with the D3(BJ) correction for dispersion forces. DFT starts from a learned potential's guess (PET-MAD or PET-OMat) where that lies near the starting structure, and from the starting structure too where the guess goes far. A few collinear magnetic orders are tried wherever a moment survives, and the relaxation keeps the starting symmetry unless such an order lowers it. All this is at 0 K, for perfectly ordered crystals, without zero-point energy, spin–orbit coupling or a Hubbard U."}, "values": {"volume_Å3_per_atom": 20.94, "density_g_per_cm3": 4.61, "formation_energy_eV_per_atom": -0.824, "band_gap_eV": 1.23, "least_direct_gap_eV": 1.23, "magnetic_order": "none"}, "structure": {"cell": {"a": 6.156, "c": 15.314}, "sites": [["Ba", "3a", 0.4369, 0, "1/3"], ["Cu", "6c", 0.0707, 0.4157, 0.4223], ["Ge", "3b", 0.2887, 0, "5/6"], ["S", "6c", 0.0391, 0.5302, 0.0518], ["S", "6c", 0.0987, 0.7643, 0.4973]], "relaxed_in": "revPBE+D3", "starting_structure": "a measured one from the Crystallography Open Database", "before_relaxation": {"space_group": "P3_1", "cell": {"a": 6.215, "c": 15.534}, "sites": [["Ba", "3a", 0, 0.4363, 0], ["Cu", "3a", 0.0746, 0.4109, 0.7561], ["Cu", "3a", 0.4083, 0.075, 0.9097], ["Ge", "3a", 0, 0.286, 0.4991], ["S", "3a", 0.0379, 0.5199, 0.3892], ["S", "3a", 0.0931, 0.7626, 0.8316], ["S", "3a", 0.3298, 0.2375, 0.5051], ["S", "3a", 0.5166, 0.037, 0.2816]]}}, "measured": ["Measured at an unlisted temperature, in space group P3_1: a = 6.215 Å and c = 15.534 Å (Zeitschrift für Naturforschung B 34, 386, 1979; COD 7221250). The relaxed volume is 3.3% smaller. The relaxed crystal is more symmetric than the measured one: its cell's shape differs by strains of up to 0.3%, and its atoms are displaced by up to 0.08 Å."], "notes_on_the_results": {"notes": ["Relaxed BaCu₂GeS₄: space group P3_121, 24 atoms in the primitive cell, 20.94 Å³ per atom, 4.61 g/cm³", "The crystal began in space group P3_1 with 24 atoms in the primitive cell, and ended within 0.03 Å of this higher symmetry.", "Neighbours: Ba has 8 S at 3.12 to 3.23 Å. Cu has 4 S at 2.28 to 2.37 Å [CuS₄, with angles of 96 to 132°]. Ge has 4 S at 2.24 Å [GeS₄ tetrahedron, angles 105 to 115°]. S1 has 1 Ge at 2.24 Å, 2 Cu at 2.30 and 2.37 Å and 2 Ba at 3.14 and 3.23 Å. S2 has 1 Ge at 2.24 Å, 2 Cu at 2.28 and 2.36 Å and 2 Ba at 3.12 and 3.15 Å. The shortest Ba–Cu distance is 3.43 Å, Cu–Ge 3.62 Å and Ba–Ge 3.94 Å.", "DFT ends in this structure both from the starting structure and from a learned potential's guess.", "Formation energy: −0.824 eV per atom, from bcc Ba (space group Im-3m), fcc Cu (space group Fm-3m), Ge (space group Fd-3m) and orthorhombic S₈ (space group Fddd).", "Magnetism: no moments survive from a start with parallel spins.", "Band gap (revPBE+D3): 1.23 eV, direct, at Γ."], "on_the_method": {"caveats": ["It was published in P3₁, but has P3₁21 within 0.1 Å."]}}, "run_times": {"this_calculation": ["The learned potential PET-MAD, first guess at the structure, which DFT may not use (24 atoms): 11 s on 4 vCPUs (Intel Xeon).", "revPBE+D3 single point, 2 runs (24 atoms, 32 k-points, spin-polarised): 53 to 54 s each on 4 vCPUs (AMD EPYC).", "revPBE+D3 relaxation, 2 runs (24 atoms): 17 s (72 k-points, 2 steps) and 25 s (32 k-points, 7 steps) on 16 vCPUs.", "revPBE+D3 relaxation (24 atoms, 12 k-points, 4 steps): 18 s on 4 vCPUs (AMD EPYC).", "revPBE+D3 single point with band energies (24 atoms, 32 k-points, bands at 53 k-points): 21 s on 16 vCPUs (AMD EPYC).", "revPBE+D3 single point with band energies (24 atoms, 32 k-points, bands at 4 k-points): 27 s on 4 vCPUs (AMD EPYC).", "s-dftd3, D3 dispersion energies at several volumes (24 atoms): 1 s on 4 vCPUs (AMD EPYC).", "Together these used 28 vCPU-minutes."]}}